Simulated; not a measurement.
{"formula": "WP4O12", "space_group": "C2/m", "property": "magnetic ground state among collinear orders", "method": {"name": "r²SCAN+U (U = 3 eV on W)", "program": "dft", "known_error": "On oxides and halides with a U in our tests, it told rightly whether a magnet has a net moment or is an antiferromagnet in 158 of 184, missed measured ordered moments by 0.3 μB on average, and gave an order to 10 of 11 that really have none. Its competing phases and elements may have used any of our builds. Put on one zero, their energies agreed within 0.13 meV per atom in nine of ten, but about one magnetic run in fifty ended in another state."}, "notes": ["The moments are spins alone, and a site's is that within a sphere whose radius is about 0.4 of its atom's shortest bond. That holds only a third to three quarters of a 4d or 5d ion's spin.", "The values with spin–orbit coupling rest on a further run, with no atom moved and the spins started along c. All the others leave it out.", "The gap in r²SCAN+U may be too narrow, but a U on Mo or W can also open a gap in a crystal that is really a metal.", "The magnetic orders were compared without spin–orbit coupling, which is strong on W, and can change which is lowest."], "caution": "Some of these results are doubtful; see the notes after them.", "values": {"magnetic_order": "antiferromagnetic", "kind_of_order_is_decided_in_this_method": true, "net_moment_μB_per_formula_unit": 0.0, "site_moments_μB": {"W": [0.94, -0.94]}, "with_spin_orbit": {"sizes_of_spin_moments_μB": {"W": 0.92}}, "without_it_on_the_same_k_points": {"sizes_of_spin_moments_μB": {"W": 0.94}}, "list_of_orders": [{"order": "the ground state's order (spins opposed in all of the W–W pairs at 5.31 Å, all at 6.39 Å and all at 8.68 Å)", "energy_meV_per_magnetic_atom": -1.2}, {"order": "spins opposed in all of the W–W pairs at 5.31 Å, all at 6.39 Å and none at 8.68 Å", "energy_meV_per_magnetic_atom": -1.2}, {"order": "spins opposed in all of the W–W pairs at 5.31 Å, half at 6.39 Å and half at 8.68 Å", "energy_meV_per_magnetic_atom": -1.2}, {"order": "spins opposed in all of the W–W pairs at 5.31 Å, none at 6.39 Å and all at 8.68 Å", "energy_meV_per_magnetic_atom": -1.1}, {"order": "parallel spins", "energy_meV_per_magnetic_atom": 0}]}, "structure": {"cell": {"a": 17.366, "b": 12.775, "c": 5.313, "beta": 104.69}, "sites": [["W", "4e", 0.25, 0.25, 0], ["P", "8j", 0.0801, 0.2268, 0.165], ["P", "8j", 0.1921, 0.3819, 0.4607], ["O", "4g", 0, 0.2805, 0], ["O", "4i", 0.3305, 0, 0.6098], ["O", "8j", 0.0714, 0.1331, 0.3071], ["O", "8j", 0.1096, 0.3279, 0.3587], ["O", "8j", 0.136, 0.2273, -0.018], ["O", "8j", 0.2189, 0.3742, 0.7535], ["O", "8j", 0.2514, 0.3455, 0.3189]], "relaxed_in": "r²SCAN+U (U = 3 eV on W)", "starting_structure": "a calculated one from the Materials Project"}, "ground_state": {"method": "r²SCAN+U", "program": "dft", "energy_above_hull_meV_per_atom": 46}, "notes_on_the_results": {"notes": ["By their coarse meshes of k-points, the list's energies can be several meV off.", "The crystal's relaxation moved far from the starting structure.", "Another structure of this formula, one from the Materials Project in space group C2/c, lies 36 meV per atom below the crystal.", "Spins are opposed in all of the W–W pairs at 5.31 Å and in all at 6.39 Å.", "This is the lowest state found from 11 collinear starts. The list's distances and energies, per W, are from rougher runs with fewer k-points, on the structure relaxed from parallel spins. With the full k-points, and relaxed only where that promised a gain, this state lies 1.2 meV per W below parallel spins. Relaxing this order promised next to no gain, so its structure is the one to which the parallel start relaxed. The list leaves out further states, from −1.1 up.", "The electrons with a U may settle in several states, and this is the lowest that a search found in this cell."]}}